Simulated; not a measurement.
{"fragment": "CH2CCH", "formula": "C3H3", "face": "NiAl(100)", "about": "Part of a network of reactions for the thermal atomic layer deposition of NiAl on itself. The slab was cut from the crystal at rev-vdW-DF2's lattice (a = 2.881 Å), and is 8.6 Å thick, with its lowest 57% of atoms held and Al outermost. In rev-vdW-DF2 its surface energy is 26% above that of the lowest face that was tried, (110), at chemical potentials midway between those of the film's equilibria with its two neighbouring solids. In rev-vdW-DF2's tests of this slab with Cl, CO and an adatom, a finer k-mesh than the energies' moved an energy of adsorption by up to 0.02 eV (1.4%), a wider cell (where the site was the same) by 0.007 eV (0.4%), and more held layers by 0.03 eV (1.9%), where the percentages are of those energies' mean size.", "method": "Plane-wave PAW DFT. rev-vdW-DF2 made the structures and vibrations, from starts that learned potentials proposed, and r²SCAN+rVV10, optB88-vdW and RPBE are single points on those structures. optB88-vdW is close kin to rev-vdW-DF2, so their agreement shows little, and RPBE has no dispersion, so it binds large fragments too weakly. A star marks what is adsorbed. Each fragment is alone in its cell on a clean face, where a film that grows is crowded and rough. Energies are electronic, with no zero-point energy unless they say so. The slab is Al48Ni36, with its lowest 48 atoms held, in a cell of 1.00 nm² by 25 Å, with a dipole correction. Its k-mesh is 2×2 shifted for structures and 3×3 shifted for energies, which are extrapolated from a Gaussian smearing of 0.2 eV. Each energy had a search for lower electronic states. rev-vdW-DF2's also tested for a magnet, and the other methods have spin only where it found one. Free molecules and solids were relaxed in rev-vdW-DF2 too, in cells and meshes of their own, and each method has one cutoff for them and the slab. Atoms count as bonded within 1.22 times the sum of their covalent radii plus 0.1 Å, and hollows of different stacking aren't told apart. Wavenumbers are with the slab held still, so by the reduced mass the stretch of a bond to one of its atoms is too low, by up to about half where that atom is much the lighter.", "search": "The learned potential PET-MAD relaxed 112 starts, which were made by docking it at random sites. It then tried 64 changes to the lowest. Another learned potential relaxed 144 more starts. DFT relaxed 2 of the proposed structures.", "known_errors": ["Against 9 binding energies of H, O and small molecules on Ru, Rh and Ir, derived from measurements, the mean absolute error was 0.33 eV (29% of the mean size) in rev-vdW-DF2, 0.49 (43%) in r²SCAN+rVV10, 0.33 (29%) in optB88-vdW and 0.29 (25%) in RPBE. In rev-vdW-DF2, all of them were too strong. RPBE's error is mostly that of NH₃ and two alkanes, which it binds too weakly or not at all. In rev-vdW-DF2, 7 differences between them of over 0.2 eV (0.61 on average) were 25% off, and 100% had the right sign. So rev-vdW-DF2 missed our pass mark (0.2 eV and 25%, with differences under 50% off and 85% right in sign). Trends between faces are barely tested. No measured case had a halogen, a precursor or a large ligand, or was on Mo or a compound.", "A random 75 early fragments were searched again, about three times as hard and from another seed. In rev-vdW-DF2 that found a state over 0.1 eV lower (3% of a mean formation energy) in 6 of them, by at most 0.8 eV. The larger ones among them had had about 50 to 65 starts on PET-MAD, where later ones have 112."], "first_starts_that_became_something_else_on_PET-MAD": {"cyclo[CCH2CH]*": 1, "CHCCH* + H*": 1}, "formation_energy_eV": {"reaction": "3 CH4(g) → CH2CCH* + 4.5 H2(g)", "rev-vdW-DF2": 2.22, "r²SCAN+rVV10": 2.53, "optB88-vdW": 2.12, "RPBE": 3.13, "range": "1.01 eV, 40% of their mean size (0.41 eV without RPBE)", "signs": "agree"}, "in_rev-vdW-DF2": {"bonded": "C to 2 Al (×2); C to 1 Al", "bonds_to_the_slab_Å": {"C1–Al(s)": [2.01, 2.09], "C3–Al(s)": [2.06, 2.32], "C4–Al(s)": [2.19]}, "own_bonds_Å": {"C1–H2": 1.1, "C1–C3": 1.47, "C3–C4": 1.41, "C4–H5": 1.1, "C4–H6": 1.1}, "bader_charge_e": -2.3, "bader_charges_e": {"C1": -1.2, "H2": 0.02, "C3": -0.74, "C4": -0.43, "H5": 0.02, "H6": 0.02}, "work_function_eV": {"clean": 4.22, "with_it": 4.1}, "largest_move_of_a_slab_atom_Å": 0.23, "wavenumbers_cm-1": "192 233 295 327 392 484 583 669 718 835 923 1046 1118 1263 1425 2940 2963 3050", "poses_and_their_eV_above_it_on_the_structures_mesh": [["C to 2 Al (×2); C to 1 Al", 0.0], ["C to 2 Al (×2); C to 1 Al", 0.93]], "structure_Å": "C1 0.00 0.00 1.47; H2 0.51 -0.07 2.45; C3 -1.23 0.80 1.49; C4 -1.32 2.04 2.15; H5 -0.50 2.38 2.80; H6 -2.30 2.49 2.35; Al(s) 1.27 0.86 0.05; Al(s) -0.17 -1.44 0.08; Al(s) -2.59 0.22 0.05; Al(s) -1.10 2.60 0.04"}, "run_times": ["a search for a fragment's poses with the learned potential PET-MAD (90 atoms): 603 s on 16 vCPUs (Intel Xeon).", "relaxations with a learned potential, and not DFT (90 atoms): 19 s on one shared H100.", "rev-vdW-DF2 relaxation of a slab, 3 runs (84 to 90 atoms): 53 to 230 s each on 16 vCPUs (AMD EPYC, Intel Xeon).", "rev-vdW-DF2 single point on a slab, with a search for lower electronic states, 3 runs (84 to 90 atoms): 25 to 516 s each on 16 vCPUs (AMD EPYC, Intel Xeon).", "r²SCAN+rVV10 single point on a slab, with a search for lower electronic states, 2 runs (84 to 90 atoms): 117 to 214 s each on 16 vCPUs (AMD EPYC, Intel Xeon).", "optB88-vdW single point on a slab, with a search for lower electronic states, 2 runs (84 to 90 atoms): 37 to 94 s each on 16 vCPUs (AMD EPYC, Intel Xeon).", "RPBE single point on a slab, with a search for lower electronic states, 2 runs (84 to 90 atoms): 42 to 58 s each on 16 vCPUs (Intel Xeon).", "rev-vdW-DF2 force constants of an adsorbate by finite differences in the DFT code (90 atoms): 618 s on 16 vCPUs (Intel Xeon)."]}